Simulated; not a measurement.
{"material": "β-AlGaO₃/β-Al₀.₇₅Ga₁.₂₅O₃ on β-Al₀.₂₅Ga₁.₇₅O₃(001)", "family": "junctions of β-Ga₂O₃'s alloys", "design": {"substrate": "beta-Al0.25Ga1.75O3", "face": "001", "first": "beta-AlGaO3", "second": "beta-Al0.75Ga1.25O3"}, "junction": "β-AlGaO₃/β-Al₀.₇₅Ga₁.₂₅O₃ on β-Al₀.₂₅Ga₁.₇₅O₃(001)", "structure": "β-gallia", "substrate": "β-Al₀.₂₅Ga₁.₇₅O₃", "face": "(001)", "method": {"program": "dft", "version": "0.2.0 for most permittivities and relaxations of superlattices", "settings": "PAW at 520 eV. Each layer is relaxed in r²SCAN as a strained bulk crystal. Its band edges are those of a dielectric-dependent hybrid, which is PBE0 with its share of exact exchange set once to the inverse of the layer's electronic permittivity in r²SCAN. r²SCAN adds the shifts from a finer k-mesh and from spin–orbit coupling. The potentials at the atoms of an r²SCAN superlattice line up the two layers, whose middles are held while the interfaces relax, and the barriers are the mean of its two interfaces'."}, "check_against_measurements": {"summary": "The barrier for electrons was compared with 10 measured junctions of β-(Al,Ga)₂O₃ on β-Ga₂O₃ (Bhuiyan et al., 2020, 2021 and 2023; Wakabayashi et al., 2018), each a valence offset from photoemission plus measured gaps, with up to 52% Al, which was rounded to eighths. Its mean error was 0.07 eV in a value and 0.12 eV in a change between two junctions, but nine of the ten come from one laboratory and are uncertain by 0.15 to 0.2 eV, and four are on (100), which isn't offered here since its calculated value depends by up to 0.2 eV on where the alloy's cell is cut. The barrier for holes, on which the type of alignment rests, failed its check, and the face's effect, alloys with In or more Al, other substrates and the gaps are unchecked.", "properties": {"barrier for electrons": {"bar": "met", "least_change_taken_as_resolved": "0.2 eV"}}, "failed": {"barrier for holes": "an error in a change of 0.133 eV, against a bar of 0.06 and 0.125 for predicting no change"}}, "warnings": "An alloy is one small ordered cell, the interfaces are undoped, and the atoms don't vibrate. Whether a layer could be grown, or would relax its strain, separate or take another structure, is untested.", "definitions": "The barrier for electrons is the second layer's conduction edge less the first's, and that for holes is the first's valence edge less the second's. Of the four methods, the last is the result, and the only one that the check against measurements speaks of. The substrate only sets the lattice in the plane. Strain is positive under tension, against a lattice that in an alloy is interpolated linearly between calculated ones.", "barriers_from_the_first_layer_into_the_second_eV": {"r²SCAN": {"electrons": -0.243, "holes": 0.019}, "HSE06": {"electrons": -0.23, "holes": 0.011}, "dielectric-dependent hybrid": {"electrons": -0.263, "holes": -0.044}, "that hybrid with spin–orbit coupling": {"electrons": -0.263, "holes": -0.044}}, "calculated_alignment": "between straddling and staggered, as one barrier is under 0.1 eV", "layers": [{"material": "β-AlGaO₃", "is_an_ordered_model_of_an_alloy": true, "strains_along_the_cell_vectors_in_the_plane_percent": [1.39, 1.65], "principal_strains_in_the_plane_percent": [1.39, 1.65], "strain_along_the_growth_percent": -0.97, "mean_bonds_A": {"Al–O": 1.947, "Ga–O in tetrahedra": 1.851}, "electronic_permittivity_r2scan": 3.36, "share_of_exact_exchange": 0.297, "orbitals_of_the_edges_r2scan": {"valence": {"O 2p": 0.981, "Ga 4p": 0.009}, "conduction": {"O 2s": 0.307, "O 2p": 0.056, "Al 3s": 0.206, "Ga 4s": 0.427}}, "gap_eV": {"r²SCAN": 3.768, "HSE06": 4.893, "dielectric-dependent hybrid": 6.113, "that hybrid with spin–orbit coupling": 6.114}, "structure_before_relaxing_A": {"symbols": ["O", "O", "O", "O", "O", "O", "O", "O", "O", "O", "O", "O", "Al", "Al", "Al", "Al", "Ga", "Ga", "Ga", "Ga"], "cell": [[12.198, 0.0, 0.0], [0.0, 3.023, 0.0], [-1.363095, 0.0, 5.496079]], "positions": [[1.86273, 0.0, 0.604569], [7.96173, 1.5115, 0.604569], [5.699893, 0.0, 1.412492], [11.798893, 1.5115, 1.412492], [9.492074, 0.0, 2.401786], [3.393074, 1.5115, 2.401786], [1.342832, 0.0, 3.094292], [7.441832, 1.5115, 3.094292], [5.135013, 0.0, 4.083587], [-0.963987, 1.5115, 4.083587], [8.972176, 0.0, 4.89151], [2.873176, 1.5115, 4.89151], [7.622668, 0.0, 1.725769], [1.523668, 1.5115, 1.725769], [3.212237, 0.0, 3.77031], [9.311237, 1.5115, 3.77031], [10.820746, 0.0, 1.126696], [4.721746, 1.5115, 1.126696], [0.01416, 0.0, 4.369383], [6.11316, 1.5115, 4.369383]]}, "structure_after_relaxing_A": {"symbols": ["O", "O", "O", "O", "O", "O", "O", "O", "O", "O", "O", "O", "Al", "Al", "Al", "Al", "Ga", "Ga", "Ga", "Ga"], "cell": [[12.198, 0.0, 0.0], [0.0, 3.023, 0.0], [-1.43253, 0.0, 5.492399]], "positions": [[1.799682, 0.0, 0.635936], [7.898682, 1.5115, 0.635936], [5.748732, 0.0, 1.43948], [11.847732, 1.5115, 1.43948], [9.422649, -0.0, 2.391968], [3.323649, 1.5115, 2.391968], [1.342821, 0.0, 3.100431], [7.441821, 1.5115, 3.100431], [5.016738, -0.0, 4.052919], [-1.082262, 1.5115, 4.052919], [8.965788, 0.0, 4.856462], [2.866788, 1.5115, 4.856462], [7.59958, 0.0, 1.737063], [1.50058, 1.5115, 1.737063], [3.16589, -0.0, 3.755336], [9.26489, 1.5115, 3.755336], [10.828073, 0.0, 1.144033], [4.729073, 1.5115, 1.144033], [-0.062603, -0.0, 4.348366], [6.036397, 1.5115, 4.348366]]}}, {"material": "β-Al₀.₇₅Ga₁.₂₅O₃", "is_an_ordered_model_of_an_alloy": true, "strains_along_the_cell_vectors_in_the_plane_percent": [0.93, 1.07], "principal_strains_in_the_plane_percent": [0.93, 1.07], "strain_along_the_growth_percent": -0.66, "mean_bonds_A": {"Al–O": 1.946, "Ga–O": 1.997, "Ga–O in tetrahedra": 1.848}, "electronic_permittivity_r2scan": 3.46, "share_of_exact_exchange": 0.289, "orbitals_of_the_edges_r2scan": {"valence": {"O 2p": 0.985, "Ga 3d": 0.011}, "conduction": {"O 2s": 0.307, "O 2p": 0.051, "Al 3s": 0.134, "Ga 4s": 0.498, "Ga 4p": 0.008}}, "gap_eV": {"r²SCAN": 3.544, "HSE06": 4.673, "dielectric-dependent hybrid": 5.806, "that hybrid with spin–orbit coupling": 5.806}, "structure_before_relaxing_A": {"symbols": ["O", "O", "O", "O", "O", "O", "O", "O", "O", "O", "O", "O", "Al", "Al", "Al", "Ga", "Ga", "Ga", "Ga", "Ga"], "cell": [[12.198, 0.0, 0.0], [0.0, 3.023, 0.0], [-1.370238, 0.0, 5.536874]], "positions": [[1.861944, 0.0, 0.609056], [7.960944, 1.5115, 0.609056], [5.698057, 0.0, 1.422977], [11.797057, 1.5115, 1.422977], [9.488952, 0.0, 2.419614], [3.389952, 1.5115, 2.419614], [1.33881, 0.0, 3.11726], [7.43781, 1.5115, 3.11726], [5.129705, 0.0, 4.113897], [-0.969295, 1.5115, 4.113897], [8.965818, 0.0, 4.927818], [2.866818, 1.5115, 4.927818], [7.620425, 0.0, 1.738578], [1.521425, 1.5115, 1.738578], [3.207337, 0.0, 3.798295], [9.306337, 1.5115, 3.798295], [10.819281, 0.0, 1.135059], [4.720281, 1.5115, 1.135059], [0.008481, 0.0, 4.401815], [6.107481, 1.5115, 4.401815]]}, "structure_after_relaxing_A": {"symbols": ["O", "O", "O", "O", "O", "O", "O", "O", "O", "O", "O", "O", "Al", "Al", "Al", "Ga", "Ga", "Ga", "Ga", "Ga"], "cell": [[12.198, 0.0, 0.0], [0.0, 3.023, 0.0], [-1.417355, 0.0, 5.533383]], "positions": [[1.828494, 0.0, 0.662536], [7.874535, 1.5115, 0.625588], [5.727208, 0.0, 1.426603], [11.870607, 1.5115, 1.458036], [9.417502, 0.0, 2.373179], [3.338265, 1.5115, 2.413991], [1.36869, 0.0, 3.121095], [7.391303, 1.5115, 3.083273], [5.017239, 0.0, 4.080245], [-0.999421, 1.5115, 4.10624], [8.93953, 0.0, 4.946254], [2.86525, 1.5115, 4.882761], [7.575294, 0.0, 1.727102], [1.523508, 1.5115, 1.764478], [3.182155, 0.0, 3.777063], [9.277122, 1.5115, 3.789439], [10.853462, 0.0, 1.174566], [4.714555, 1.5115, 1.133474], [0.008525, 0.0, 4.410982], [6.032626, 1.5115, 4.376923]]}}], "superlattice": {"thicknesses_A": {"β-Al₀.₇₅Ga₁.₂₅O₃": 13.8, "β-AlGaO₃": 13.7}, "atoms_held": [1, 4, 7, 10, 13, 16, 19, 21, 23, 25, 26, 28, 31, 34, 37, 39, 41, 44, 46, 48, 51, 53, 54, 56, 58, 60, 63, 66, 69, 72, 75, 78, 80, 82, 85, 88, 91, 93, 95, 98], "structure_before_relaxing_A": {"symbols": ["O", "O", "O", "O", "O", "O", "O", "O", "O", "O", "O", "O", "O", "O", "O", "O", "O", "O", "O", "O", "O", "O", "O", "O", "O", "O", "O", "O", "O", "O", "Al", "Al", "Al", "Al", "Al", "Al", "Al", "Al", "Ga", "Ga", "Ga", "Ga", "Ga", "Ga", "Ga", "Ga", "Ga", "Ga", "Ga", "Ga", "O", "O", "O", "O", "O", "O", "O", "O", "O", "O", "O", "O", "O", "O", "O", "O", "O", "O", "O", "O", "O", "O", "O", "O", "O", "O", "O", "O", "O", "O", "Al", "Al", "Al", "Al", "Al", "Al", "Al", "Al", "Al", "Al", "Ga", "Ga", "Ga", "Ga", "Ga", "Ga", "Ga", "Ga", "Ga", "Ga"], "cell": [[12.198, 0.0, 0.0], [0.0, 3.023, 0.0], [5.073288, 0.0, 27.564455]], "positions": [[1.828494, 0.0, 0.662536], [12.609139, 0.0, 6.195919], [11.191784, 0.0, 11.729302], [7.874535, 1.5115, 0.625588], [6.45718, 1.5115, 6.158971], [5.039825, 1.5115, 11.692354], [5.727208, 0.0, 1.426603], [4.309853, 0.0, 6.959986], [2.892498, 0.0, 12.493369], [11.870607, 1.5115, 1.458036], [10.453252, 1.5115, 6.991419], [9.035897, 1.5115, 12.524802], [9.417502, 0.0, 2.373179], [8.000147, 0.0, 7.906562], [6.582792, 0.0, 13.439945], [3.338265, 1.5115, 2.413991], [1.92091, 1.5115, 7.947374], [12.701555, 1.5115, 13.480757], [1.36869, 0.0, 3.121095], [12.149335, 0.0, 8.654478], [7.391303, 1.5115, 3.083273], [5.973948, 1.5115, 8.616656], [5.017239, 0.0, 4.080245], [3.599884, 0.0, 9.613628], [11.198579, 1.5115, 4.10624], [9.781224, 1.5115, 9.639623], [8.93953, 0.0, 4.946254], [7.522175, 0.0, 10.479637], [2.86525, 1.5115, 4.882761], [13.645895, 1.5115, 10.416144], [7.575294, 0.0, 1.727102], [6.157939, 0.0, 7.260485], [4.740584, 0.0, 12.793868], [1.523508, 1.5115, 1.764478], [12.304153, 1.5115, 7.297861], [10.886798, 1.5115, 12.831244], [3.182155, 0.0, 3.777063], [1.7648, 0.0, 9.310446], [9.277122, 1.5115, 3.789439], [7.859767, 1.5115, 9.322822], [10.853462, 0.0, 1.174566], [9.436107, 0.0, 6.707949], [8.018752, 0.0, 12.241332], [4.714555, 1.5115, 1.133474], [3.2972, 1.5115, 6.666857], [14.077845, 1.5115, 12.20024], [12.206525, 0.0, 4.410982], [10.78917, 0.0, 9.944365], [6.032626, 1.5115, 4.376923], [4.615271, 1.5115, 9.910306], [9.73803, 0.0, 17.215593], [8.3055, 0.0, 22.707992], [3.63903, 1.5115, 17.215593], [14.4045, 1.5115, 22.707992], [13.68708, 0.0, 18.019137], [12.25455, 0.0, 23.511536], [7.58808, 1.5115, 18.019137], [6.15555, 1.5115, 23.511536], [5.162996, 0.0, 18.971625], [15.928466, 0.0, 24.464024], [11.261997, 1.5115, 18.971625], [9.829466, 1.5115, 24.464024], [10.713699, 0.0, 14.187689], [9.281168, 0.0, 19.680088], [7.848639, 0.0, 25.172487], [4.614698, 1.5115, 14.187689], [15.380169, 1.5115, 19.680088], [13.947638, 1.5115, 25.172487], [14.387616, 0.0, 15.140177], [12.955086, 0.0, 20.632576], [11.522556, 0.0, 26.124975], [8.288616, 1.5115, 15.140177], [6.856086, 1.5115, 20.632576], [5.423556, 1.5115, 26.124975], [6.138666, 0.0, 15.94372], [4.706136, 0.0, 21.436119], [15.471606, 0.0, 26.928518], [12.237666, 1.5115, 15.94372], [10.805136, 1.5115, 21.436119], [9.372606, 1.5115, 26.928518], [15.537928, 0.0, 18.31672], [14.105398, 0.0, 23.809119], [9.438928, 1.5115, 18.31672], [8.006398, 1.5115, 23.809119], [12.536768, 0.0, 14.842594], [11.104238, 0.0, 20.334993], [9.671708, 0.0, 25.827392], [6.437768, 1.5115, 14.842594], [5.005238, 1.5115, 20.334993], [15.770708, 1.5115, 25.827392], [6.56842, 0.0, 17.72369], [5.13589, 0.0, 23.216089], [12.667421, 1.5115, 17.72369], [11.23489, 1.5115, 23.216089], [9.308275, 0.0, 15.435624], [7.875745, 0.0, 20.928023], [6.443215, 0.0, 26.420422], [3.209275, 1.5115, 15.435624], [13.974745, 1.5115, 20.928023], [12.542214, 1.5115, 26.420422]]}, "structure_after_relaxing_A": {"symbols": ["O", "O", "O", "O", "O", "O", "O", "O", "O", "O", "O", "O", "O", "O", "O", "O", "O", "O", "O", "O", "O", "O", "O", "O", "O", "O", "O", "O", "O", "O", "Al", "Al", "Al", "Al", "Al", "Al", "Al", "Al", "Ga", "Ga", "Ga", "Ga", "Ga", "Ga", "Ga", "Ga", "Ga", "Ga", "Ga", "Ga", "O", "O", "O", "O", "O", "O", "O", "O", "O", "O", "O", "O", "O", "O", "O", "O", "O", "O", "O", "O", "O", "O", "O", "O", "O", "O", "O", "O", "O", "O", "Al", "Al", "Al", "Al", "Al", "Al", "Al", "Al", "Al", "Al", "Ga", "Ga", "Ga", "Ga", "Ga", "Ga", "Ga", "Ga", "Ga", "Ga"], "cell": [[12.198, 0.0, 0.0], [0.0, 3.023, 0.0], [5.073288, 0.0, 27.564455]], "positions": [[1.804496, -0.0, 0.650909], [12.609139, 0.0, 6.195919], [11.186807, -0.0, 11.728179], [7.8883, 1.5115, 0.63538], [6.45718, 1.5115, 6.158971], [5.049185, 1.5115, 11.697161], [5.735096, 0.0, 1.435272], [4.309853, 0.0, 6.959986], [2.907022, 0.0, 12.504543], [11.856229, 1.5115, 1.45817], [10.453252, 1.5115, 6.991419], [9.02805, 1.5115, 12.517473], [9.421528, 0.0, 2.369855], [8.000147, 0.0, 7.906562], [6.586604, 0.0, 13.47126], [3.332037, 1.5115, 2.410041], [1.92091, 1.5115, 7.947374], [12.697259, 1.5115, 13.476121], [1.36493, -0.0, 3.118229], [12.149335, 0.0, 8.654478], [7.39479, 1.5115, 3.088106], [5.973948, 1.5115, 8.616656], [5.015663, -0.0, 4.079647], [3.599884, 0.0, 9.613628], [11.198617, 1.5115, 4.113219], [9.781224, 1.5115, 9.639623], [8.93953, 0.0, 4.946254], [7.516359, -0.0, 10.480876], [2.86525, 1.5115, 4.882761], [13.651374, 1.5115, 10.420932], [7.581587, 0.0, 1.735783], [6.157939, 0.0, 7.260485], [4.760844, 0.0, 12.801201], [1.51035, 1.5115, 1.756516], [12.304153, 1.5115, 7.297861], [10.878521, 1.5115, 12.826531], [3.177882, -0.0, 3.773744], [1.7648, 0.0, 9.310446], [9.283054, 1.5115, 3.787814], [7.859767, 1.5115, 9.322822], [10.843884, -0.0, 1.146252], [9.436107, 0.0, 6.707949], [8.00451, -0.0, 12.245682], [4.720768, 1.5115, 1.145458], [3.2972, 1.5115, 6.666857], [14.086299, 1.5115, 12.204555], [12.206525, 0.0, 4.410982], [10.787894, -0.0, 9.942792], [6.032626, 1.5115, 4.376923], [4.616898, 1.5115, 9.912338], [9.735073, -0.0, 17.213171], [8.3055, 0.0, 22.707992], [3.63905, 1.5115, 17.212631], [14.4045, 1.5115, 22.707992], [13.68708, 0.0, 18.019137], [12.255356, 0.0, 23.510866], [7.58808, 1.5115, 18.019137], [6.155241, 1.5115, 23.511092], [5.162996, 0.0, 18.971625], [15.93167, 0.0, 24.465874], [11.261997, 1.5115, 18.971625], [9.828749, 1.5115, 24.463279], [10.713181, -0.0, 14.186961], [9.281168, 0.0, 19.680088], [7.847972, 0.0, 25.173344], [4.608869, 1.5115, 14.173279], [15.380169, 1.5115, 19.680088], [13.950626, 1.5115, 25.175415], [14.390894, -0.0, 15.134395], [12.955086, 0.0, 20.632576], [11.52044, -0.0, 26.121987], [8.284351, 1.5115, 15.130317], [6.856086, 1.5115, 20.632576], [5.43195, 1.5115, 26.133431], [6.135403, -0.0, 15.940189], [4.706136, 0.0, 21.436119], [15.48427, 0.0, 26.931441], [12.241867, 1.5115, 15.941192], [10.805136, 1.5115, 21.436119], [9.366416, 1.5115, 26.927795], [15.537928, 0.0, 18.31672], [14.106741, 0.0, 23.811857], [9.438928, 1.5115, 18.31672], [8.005681, 1.5115, 23.810381], [12.542242, 0.0, 14.840024], [11.104238, 0.0, 20.334993], [9.670571, -0.0, 25.828231], [6.427922, 1.5115, 14.837031], [5.005238, 1.5115, 20.334993], [15.777257, 1.5115, 25.830636], [6.567021, -0.0, 17.72257], [5.13589, 0.0, 23.216089], [12.667707, 1.5115, 17.723178], [11.23489, 1.5115, 23.216089], [9.30546, -0.0, 15.433911], [7.875745, 0.0, 20.928023], [6.451489, 0.0, 26.432226], [3.210668, 1.5115, 15.430893], [13.974745, 1.5115, 20.928023], [12.53995, 1.5115, 26.419797]]}}, "run_times": ["r²SCAN relaxation of a strained layer in the DFT code, 2 runs (20 atoms): 36 to 44 s each on 16 vCPUs (AMD EPYC, Intel Xeon).", "r²SCAN bands and permittivity of a strained layer in the DFT code, 2 runs (20 atoms): 70 to 136 s each on 16 vCPUs (AMD EPYC, Intel Xeon).", "r²SCAN, HSE06, dielectric-dependent hybrid and spin–orbit levels of a strained layer in the DFT code, 2 runs (20 atoms): 44 to 87 s each on 16 vCPUs (AMD EPYC, Intel Xeon).", "r²SCAN relaxation of the superlattice (100 atoms): 130 s on 16 vCPUs (Intel Xeon)."]}